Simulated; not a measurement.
{"formula": "Ca2ZnO3", "space_group": "Cmc2_1", "property": "point defect", "of": {"defect": "Al on Zn's site"}, "method": {"name": "HSE06 supercell at one k-point, with the atoms held where r²SCAN left them after a search in PBEsol, and corrected for its size", "program": "VASP 6.6.1, with our DFT code for the band gap and the permittivities, and pydefect 0.10.1 for the correction"}, "notes": ["Charges from +1 to −1 were calculated, in a supercell of 72 atoms whose images lie 9.7 Å apart. There, at one mean-value k-point, away from Γ, VASP relaxed eleven defect structures with PBEsol, and then, with r²SCAN, the best at each charge that the defect held. A relaxation stops, often at its first step in the second functional, once it is predicted to gain under 4 meV more in the first or 8 meV in the second, and that gain is counted. One that runs out of steps may have up to 50 meV left. The size correction (after Kumagai and Oba) uses a static permittivity of 7.1 to 13.7 by axis.", "Only the nearest neighbours are listed, so longer bonds may be left out.", "The remaining notes are on the crystal's structure and ground state.", "The gap in r²SCAN is typically 20 to 30% too narrow, by our tests."], "caution": "Some of these results are doubtful; see the notes after them.", "structure": {"cell": {"a": 11.246, "b": 6.483, "c": 4.83}, "sites": [["Ca", "8b", 0.1601, 0.1772, 0], ["Zn", "4a", 0, 0.3382, 0.4701], ["O", "4a", 0, 0.3683, 0.051], ["O", "8b", 0.1536, 0.1766, 0.5095]], "relaxed_in": "r²SCAN", "starting_structure": "a calculated one from the Alexandria database"}, "values": {"host_band_gap_eV": 4.07, "stable_charges": [1, 0], "transition_levels": [{"charges": "+1/0", "above_valence_band_eV": 4.0, "below_conduction_band_eV": 0.07, "kind": "shallow donor"}]}, "ground_state": {"method": "r²SCAN", "program": "our DFT code", "energy_above_hull_meV_per_atom": 100, "magnetic_order": "none"}, "notes_on_the_results": {"notes": ["VASP then ran HSE06 on two of the defect's structures and on the perfect cell, with the atoms held. Those are the states that were stable in r²SCAN or might become so, and the hybrid hasn't tested any other charge. The valence-band top is the perfect cell's highest level, moved by r²SCAN's step from its k-point to the true top, and the gap of 4.1 eV is HSE06's by our DFT code.", "As the Fermi level rises through the gap, the defect's charge goes from +1 to 0. (+1/0) is shallow: no deeper state of its electron was found, and a hydrogen-like model with a calculated band mass of 0.42 free-electron masses binds it by roughly 0.069 eV. No negative state was found to be stable in the gap.", "Counting from the valence-band top, the study from r²SCAN's energies, in the same gap, has (+1/0) shallow, about 0.069 eV from the conduction-band bottom by a hydrogen-like model.", "At a charge of +1, it has 4 O at 1.77 to 1.82 Å, where Zn had 4 O at 1.94 to 2.03 Å.", "In HSE06 some of the charge is in a band at a charge of 0, so that state is left out.", "At a charge of −1 the extra electrons spread widely from each of the search's usual starting structures that settled in PBEsol, whose conduction band lies too low. So four distorted starting structures were relaxed again at a k-point where that band lies 0.98 eV higher. The lowest structure that kept those electrons localised was relaxed in r²SCAN at the usual k-point, and kept them there too.", "These further numbers aren't settled. A state at a charge of 0 isn't counted, since some of the charge is in a band. If it is counted, then by HSE06's own states, at +1 and 0, (+1/0) lies 0.16 eV inside the conduction band. The energy of so spread an electron depends on the cell. At its one k-point, the perfect crystal's lowest empty level lies 0.52 eV above the conduction-band bottom, and the electron gains up to 0.12 eV by exchange with itself.", "A shallow level's depth isn't the hybrid's own, since the model takes its mass and permittivity from the study in r²SCAN. HSE06 often makes so wide a gap too narrow, by a few tenths of an eV or, in the widest, by over 2 eV, so levels may lie further from one edge or both than is given, and one just inside the true gap may be missed.", "Another form of this crystal is 2 meV per atom lower, so this one may be unstable to a distortion that this supercell can't hold."], "on_the_method": {"known_error": "Twenty donors' levels were 0.13 eV from measured ones on average, but the eight deeper than 0.1 eV were 0.3 off and the worst 1.2."}}, "run_times": {"this_property": ["Our DFT code, r²SCAN single point (12 atoms, 48 k-points): 9 s on 4 vCPUs (AMD EPYC).", "Our DFT code, HSE06 single point with band energies (12 atoms, 48 k-points, bands at 1 k-point): 50 s on 16 vCPUs (AMD EPYC).", "Our DFT code, r²SCAN single point with band energies (12 atoms, 150 k-points, bands at 4 k-points): 14 s on 4 vCPUs (AMD EPYC).", "Our DFT code, r²SCAN DFPT Γ-point phonons, permittivity and Born charges with their ground state (12 atoms, 48 k-points, further k-points of its own for the field's response): 32 s on 16 vCPUs (AMD EPYC).", "pydefect, finite-size charge corrections, 12 runs: 2 to 3 s each on 4 vCPUs (AMD EPYC), summing to 31 s.", "Its runs, timed or not, include those on the perfect crystal, and the semilocal search for the defect's structures."]}}